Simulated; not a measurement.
{"formula": "BiCu7O12", "space_group": "Im-3", "property": "electric field gradients and quadrupole couplings", "method": {"name": "r²SCAN", "program": "dft", "known_error": "In our tests on 74 crystals, none a known magnet or with a U, 83 quadrupole couplings lay typically 10% from the measured ones, but small ones can be far off, and in four salts with nearly degenerate d orbitals Fe's Mössbauer splittings were mostly 1.6 to 3 times too large."}, "notes": ["The gradients are for atoms at rest. Vzz is the tensor's principal value of largest size. A coupling is the size of eQVzz/h, for the isotope's tabulated quadrupole moment Q (Stone, IAEA, INDC(NDS)-0833, 2021). A site's number counts its element's sites in the structure's order.", "Spin–orbit coupling is left out, which can move the gradients at and beside Bi. In our tests it moved some heavy elements' by next to nothing, and Bi's in Bi₂Se₃ by over half.", "The gradients are those of the magnetic state, whose order, uneven filling of the orbitals or slight distortion can give a site a gradient or an asymmetry that the structure's symmetry forbids. Where it makes a site's atoms differ, the largest is given. An NQR line leaves out the hyperfine field of that order, which would split it.", "The remaining notes are on the crystal's structure and ground state.", "r²SCAN binds monovalent Cu in oxides too weakly against divalent Cu and the metal, by about 0.1 eV for each Cu atom in our test against measurement. So it makes Cu₂O unstable against CuO and Cu, though the real one is stable.", "r²SCAN can choose the wrong magnetic order, or give one to a crystal that really has none."], "caution": "The crystal's structure or ground state is in some doubt; see the notes after the results.", "values": {"sites": {"Bi": {"Vzz_1e21_V_per_m2": 0.0}, "Cu1": {"Vzz_1e21_V_per_m2": -12.1, "asymmetry": 0.17, "Vzz_axis": "along ⟨100⟩", "isotope": "63Cu", "quadrupole_coupling_size_MHz": 64.4, "highest_NQR_line_MHz": 32.4}, "Cu2": {"Vzz_1e21_V_per_m2": -0.82, "asymmetry": 0.0, "Vzz_axis": "along ⟨111⟩", "isotope": "63Cu", "quadrupole_coupling_size_MHz": 4.35, "highest_NQR_line_MHz": 2.18}, "O": {"Vzz_1e21_V_per_m2": -13.0, "asymmetry": 0.12, "isotope": "17O", "quadrupole_coupling_size_MHz": 8.06, "highest_NQR_line_MHz": 2.41}}}, "structure": {"cell": {"a": 7.272}, "sites": [["Bi", "2a", 0, 0, 0], ["Cu", "6b", 0, 0.5, 0.5], ["Cu", "8c", 0.25, 0.25, 0.25], ["O", "24g", 0, 0.1716, 0.3122]], "relaxed_in": "r²SCAN", "starting_structure": "a calculated one from the Alexandria database"}, "ground_state": {"method": "r²SCAN", "program": "dft", "energy_above_hull_meV_per_atom": 29, "magnetic_order": "antiferromagnetic"}, "notes_on_the_results": {"notes": ["By Löwdin's projections, Cu1's d orbitals hold 9.14 electrons, and dxy + dx²−y² − (dxz + dyz)/2 − dz² is −0.68, with z along the axis of Vzz; Cu2's d orbitals hold 9.04 electrons, and dxy + dx²−y² − (dxz + dyz)/2 − dz² is −0.03, with z along the axis of Vzz. These counts move charge from anions to cations, so they compare only between sites with like neighbours, and to about 0.03 electron. A positive imbalance makes Vzz more positive, but uneven p orbitals, which aren't counted, often outweigh it.", "The remaining notes are on the crystal's structure and ground state.", "The ground state's band edges weren't searched for again with spin–orbit coupling, so its gap with that may be too wide.", "Without a U, the gap in r²SCAN of a compound with moments on an open d shell can be several times too narrow."]}, "run_times": {"this_property": ["r²SCAN single point with electric field gradients (40 atoms, 5×5×5 k-mesh, spin-polarised): 25 s on 16 vCPUs (AMD EPYC).", "r²SCAN single point (40 atoms, 5×5×5 k-mesh, spin-polarised): 20 s on 16 vCPUs (AMD EPYC).", "Together these used 12 vCPU-minutes."]}}